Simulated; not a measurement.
{"formula": "Ag3GeTe4", "space_group": "I-42m", "property": "orbital make-up of the electronic states", "method": {"name": "r²SCAN+rVV10, with Löwdin's projections of the states", "program": "our DFT code", "known_error": "In our tests on 61 crystals, our DFT code and VASP agreed within 0.05 eV on a centre and 1 point on a share nine times in ten, but another choice of orbitals often changes a share by 10 to 60% of itself, and typically moves a centre by 0.1 eV, or by 0.3 for an early metal's d and 0.7 for a metal's p."}, "notes": ["Our DFT code projects the states on free atoms' orbitals, made orthogonal by Löwdin's method, and our own script averages over energy, so counts and shares are approximate.", "A shell's centre is the mean energy of the middle 80% of its filled states, over all its element's atoms, and its marks are the means around their 10% and 90% points. Its count includes its share of the bonds, so a formally empty shell has one too.", "Energies are from the Fermi level, and states are counted down to −12 eV, or −17 for Ge 4s, Ge 4p, Te 5s and Te 5p. A shell may have gaps between its marks, so its centre is a mean and needn't be a level. Weight in a distant band can pull a mark far out, and the centre too.", "Densities of states are of both spins, and are converged to about 5%, except beside narrow peaks and in dips. Those at the Fermi level are averaged over about 0.1 eV, so beside a steep edge they take in its tail.", "The rest of the states lies in shells that aren't named, such as most elements' outer s, or in no orbital, as between the atoms. Most metals' empty p shells aren't projected on, so their neighbours' counts and shares take in part of that weight.", "These states are calculated without spin–orbit coupling, which would split Te 5p."], "values": {"filled_shells": {"Ag 4d": {"electrons_per_atom": 9.8, "centre_eV": -4.11, "lower_mark_eV": -4.8, "upper_mark_eV": -2.5}, "Ge 4s": {"electrons_per_atom": 1.4, "centre_eV": -9.39, "lower_mark_eV": -12.5, "upper_mark_eV": -5.9}, "Ge 4p": {"electrons_per_atom": 2.4, "centre_eV": null, "lower_mark_eV": null, "upper_mark_eV": -1.8}, "Te 5s": {"electrons_per_atom": 1.8, "centre_eV": -11.21, "lower_mark_eV": -12.4, "upper_mark_eV": -6.6}, "Te 5p": {"electrons_per_atom": 4.5, "centre_eV": -2.61, "lower_mark_eV": -5.1, "upper_mark_eV": -0.4}}, "states_at_the_fermi_level_per_eV_per_atom": 0.59, "mean_states_per_eV_per_atom_in_ranges_from_the_fermi_level": {"−1.5 to 0 eV": 0.69, "−0.3 to 0 eV": 0.67, "0 to 0.3 eV": 0.36, "0 to 1.5 eV": 0.17}, "shares_at_the_fermi_level_percent": {"Te 5p": 78, "Ag 4d": 17, "Ge 4p": 1, "the rest": 3}, "states_at_the_fermi_level_per_eV_per_atom_of_its_element": {"Ag 4d": 0.27, "Ge 4s": 0.012, "Ge 4p": 0.046, "Te 5s": 0.005, "Te 5p": 0.92}}, "structure": {"cell": {"a": 6.226, "c": 12.598}, "sites": [["Ag", "2a", 0, 0, 0], ["Ag", "4d", 0, 0.5, 0.25], ["Ge", "2b", 0, 0, 0.5], ["Te", "8i", 0.2403, 0.2403, 0.3782]], "relaxed_in": "r²SCAN+rVV10", "starting_structure": "a calculated one from the Open Quantum Materials Database"}, "ground_state": {"method": "r²SCAN+rVV10", "program": "our DFT code", "energy_above_hull_meV_per_atom": 26, "magnetic_order": "none"}, "notes_on_the_results": {"notes": ["Part of Ge 4p lies far down, among the s bands, which pull its lower mark down to −11.3 eV, and can pull its centre too, which comes out at −4.63 eV, so neither is given as a value.", "Within 1.5 eV of the Fermi level the density of states, per eV and atom and averaged over about 0.1 eV, is highest (0.90) at −1.00 eV. It stays above half of that from −2.63 to +0.08 eV, which reaches beyond those 1.5 eV. Unaveraged, it is under 0.002, as in a gap or a very light band, from about +0.49 to +0.84 eV."]}, "run_times": {"this_property": ["Our DFT code, r²SCAN+rVV10 single point with density of states (8 atoms, 7×7×7 k-mesh, 12×12×12 k-mesh for the density of states): 40 s on 16 vCPUs (AMD EPYC)."]}}